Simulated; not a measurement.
{"formula": "NaSb(SO4)2", "space_group": "C2/m", "property": "spin–orbit splittings at the band edges", "method": {"name": "r²SCAN with spin–orbit coupling", "program": "dft", "known_error": "In our tests on 11 semiconductors with no atom heavier than tellurium, r²SCAN's split-off energies were typically 5% under the measured ones (in Carrier and Wei, arXiv:cond-mat/0403409), while its gaps are usually too narrow, and its spin splittings have had only one test against measurement (Sakano et al., arXiv:1205.3005)."}, "notes": ["The bands, and so the gap, were made self-consistent with spin–orbit coupling, with no atom moved.", "The crystal has an inversion, which with time reversal keeps every level twofold, so no band's spins are split.", "Coordinates of k are in the reciprocal axes of the conventional cell.", "The remaining notes are on the crystal's structure and ground state.", "The gap in r²SCAN is typically 20 to 30% too narrow, by our tests.", "With spin–orbit coupling a gap in r²SCAN is usually too narrow, so it needn't be nearer the real one than the gap without."], "values": {"r²SCAN_gap_without_the_coupling_eV": 3.93, "r²SCAN_gap_with_the_coupling_eV": 3.82, "valence_top_at": "near k = (0.02, 0.44, 0.5)", "conduction_bottom_at": "zone-boundary point k = (0.5, 0.5, 0)", "valence_spin_splitting_meV": 0, "valence_spin_splitting_coefficient_α_eV_Å": 0, "conduction_spin_splitting_meV": 0, "conduction_spin_splitting_coefficient_α_eV_Å": 0}, "structure": {"cell": {"a": 8.294, "b": 5.401, "c": 7.469, "beta": 89.96}, "sites": [["Na", "2a", 0, 0, 0], ["Sb", "2c", 0, 0, 0.5], ["S", "4i", 0.3614, 0, 0.2605], ["O", "4i", 0.2619, 0, 0.1031], ["O", "4i", 0.2684, 0, 0.4323], ["O", "8j", 0.0323, 0.2748, 0.7363]], "relaxed_in": "r²SCAN", "starting_structure": "a calculated one, made by putting other elements into a structure from the Materials Project or the Crystallography Open Database and relaxing it with the learned potential PET-OMat"}, "ground_state": {"method": "r²SCAN", "program": "dft", "energy_above_hull_meV_per_atom": 33, "magnetic_order": "none"}, "notes_on_the_results": {"notes": ["Without the coupling, neither edge is a threefold level that lies clear of the other bands, so no split-off energy is given."]}, "run_times": {"this_property": ["r²SCAN+SOC single point with band energies (12 atoms, 48 k-points, with a search for the band edges over many further k-points): 10 s on 16 vCPUs (Intel Xeon)."]}}